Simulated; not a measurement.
{"formula": "K2B12H12", "space_group": "Fm-3", "property": "electronic permittivity and Born charges", "method": {"name": "HSE06 perturbation theory, with the ions held, on the structure from r²SCAN", "program": "dft", "known_error": "In our tests of HSE06 on 19 crystals without moments, the electronic permittivity was typically 2% from the measured one, and at worst 35% too low."}, "notes": ["The indices and the reflectance, at normal incidence, hold well below the gap and above the vibrations, and the polarisability is by Clausius and Mossotti's relation.", "Tensors have x along a and y in the plane of a and b, and a Born tensor is that of the atom at its site's listed position, with a row for each direction of the field.", "The structure's stability wasn't tested in HSE06.", "The remaining notes are on the crystal's structure and ground state.", "The gap in r²SCAN is typically 20 to 30% too narrow, by our tests."], "structure": {"cell": {"a": 10.551}, "sites": [["K", "8c", 0.25, 0.25, 0.25], ["B", "48h", 0, 0.0837, 0.1363], ["H", "48h", 0, 0.1414, 0.2339]], "relaxed_in": "r²SCAN", "starting_structure": "a measured one from the Crystallography Open Database"}, "values": {"electronic_permittivity": 2.53, "refractive_index": 1.59, "principal_refractive_indices": [1.592, 1.592, 1.592], "birefringence": 0.0, "reflectance_below_the_gap": 0.052, "electronic_polarisability_Å3_per_formula_unit": 23.7, "electronic_permittivity_tensor": [[2.53, 0, 0], [0, 2.53, 0], [0, 0, 2.53]], "born_charges_e": [{"site": "K", "mean": 1.25}, {"site": "B", "mean": 0.05, "tensor": [[-0.12, 0, 0], [0, 0.04, 0.24], [0, 0.14, 0.23]]}, {"site": "H", "mean": -0.26, "tensor": [[-0.14, 0, 0], [0, -0.22, -0.23], [0, -0.18, -0.41]]}]}, "ground_state": {"method": "r²SCAN", "program": "dft", "energy_above_hull_meV_per_atom": 0, "magnetic_order": "none"}, "run_times": {"this_property": ["HSE06 single point (26 atoms, 2×2×2 k-mesh): 5 s on 16 vCPUs (AMD EPYC).", "HSE06 DFPT permittivity and Born charges with their ground state (26 atoms, 2×2×2 k-mesh, further k-points of its own for the field's response): 18 s on 16 vCPUs (AMD EPYC).", "Together these used 6.1 vCPU-minutes."]}}